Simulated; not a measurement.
{"pair": "K–In", "atomic_numbers": [19, 49], "series": ["Short-range repulsion between K and another atom", "Short-range repulsion between In and another atom"], "about": "The energy of two neutral atoms as they're pushed together, over that of the separate atoms in the same method. It sets how an ion scatters and slows in plasma etching, sputtering and implantation. Each value is that of the lowest electronic state found with the nuclei at rest. A real collision can be too fast to stay in that state, and can eject electrons, and in a solid the neighbours change the last few eV.", "method": "All-electron calculations in PySCF, spin-unrestricted, with scalar relativity (spin-free X2C), Gaussian nuclei, density fitting and no spin–orbit coupling. The basis is Dyall's uncontracted all-electron triple-zeta one, to which we added even-tempered diffuse functions, and d and f functions in its gaps. It has no counterpoise correction. Of the functionals, r²SCAN is the main one, and only ωB97M-V has a term for dispersion.", "search": "At each distance r²SCAN searched the spins and the numbers of filled σ, π, δ and φ orbitals, in the like double-zeta basis, with real orbitals and the symmetry C2v. It moved one electron at a time, tried the neighbouring distances' configurations and orbitals, and tried opposite spins on the two atoms. The other methods ranked up to twelve of its configurations within 2 eV of its lowest, in that basis. Its own lowest few and each of theirs were then run in the triple-zeta basis, where each method gives its lowest. They all start from r²SCAN's orbitals, so they can miss a state that it puts higher or lacks, as where Hartree–Fock would part the two spins further, or slide into another of the same symmetry. No solution's stability was tested, so one may be a saddle point, and too high. For each free atom, up to eight within 2 eV were run in every method. A d-block atom was also run from every high-spin filling of its s and d orbitals, and of their hybrids. Under about 100 eV, Hartree–Fock then made a like search of its own for the pair, and gives the lower of its two results. MP2 and CCSD(T) weren't run on that search's states.", "correlated_methods": "CCSD(T) is unrestricted MP2 in the triple-zeta basis, plus the difference between CCSD(T) and MP2 in the double-zeta one, without its highest empty orbitals. For the pair it's the lowest over the configurations that are lowest in r²SCAN, ωB97M-V or MP2. A run with an amplitude over 0.6 has broken down, and isn't counted, for the pair or for an atom. CCSD(T) also needs the same Hartree–Fock determinant in both bases. So under 100 eV it isn't given where a jump in the difference between their MP2 correlation energies suggests otherwise, as at about 0.2% of points. MP2 and CCSD(T) correlate the outer 30 of the 68 electrons, and are given only at distances where a gap still lies between those and the rest. In MP2 tests of four heavy pairs that freeze shallow shells, that raised the repulsion by up to 4% at 20 to 110 eV, and by up to 16% at a few eV.", "formulas": "ZBL, Kr–C and Molière aren't calculations of this pair. They're the general screened Coulomb formulas that simulators of sputtering and implantation use, with the last two on Firsov's screening length, as in SDTrimSP's manual (Mutzke et al., report IPP 2019-02).", "numerical_checks": "A sample of 89 pairs was searched again, about twice as widely. Atoms with open d shells are the hardest to search, and there is one such atom in 39 of those pairs, and two in 14. Of the sample's 1845 distances, the second search was over 0.05 eV lower at 5 (at worst by 0.08 eV, for Mg–La at 2.2 Å, or 4% of its energy of 2.11 eV), and the first at 4 (at worst by 0.12 eV, for Br–Zr at 2 Å, or 7.1% of its energy of -1.67 eV). At 24 test geometries of 12 pairs, a much finer grid, exact integrals on the same density, and dropping fewer nearly dependent functions each moved r²SCAN's repulsion by at most 0.004 eV, and at most 0.7%.", "lab_check": "This sort of pair hasn't been checked against measurements, which we have only for pairs of noble gases. Pairs of noble gases missed our check against 26 curves of 14 pairs, which were fitted to the scattering of fast beams between 1954 and 1974, and mostly come from one review (Leonas, Sov. Phys. Usp. 15, 266 (1973)). At the middles of those curves, from 0.4 to 78 eV, r²SCAN's closest approach is off by a mean 5.4% (the mark was 5%, the signed mean is +3.7% and the worst 13%), CCSD(T)'s by 5.4% and the ZBL formula's by 9.7%. In its changes between pairs, of a mean 0.61 Å, r²SCAN is off by 21% (the mark was a third), with the right sign in 219 of the 222 over 0.1 Å.", "free_atoms_in_r²SCAN": {"K": {"spin": 1, "highest_filled_level_eV": -2.59}, "In": {"spin": 1, "highest_filled_level_eV": -3.06}}, "energies_eV": [{"distance_Å": 0.25, "r²SCAN": 9686.2, "LDA": 9662.9, "PBE0": 9681.6, "ωB97M-V": 9687.1, "Hartree–Fock": 9699.9, "ZBL": 9727.4, "Kr–C": 9504.1, "Molière": 9518.4}, {"distance_Å": 0.3, "r²SCAN": 6454.4, "LDA": 6433.8, "PBE0": 6451.7, "ωB97M-V": 6455.9, "Hartree–Fock": 6471.6, "MP2": 6462.1, "CCSD(T)": 6464.0, "ZBL": 6306.8, "Kr–C": 6198.5, "Molière": 6430.9}, {"distance_Å": 0.35, "r²SCAN": 4355.7, "LDA": 4339.2, "PBE0": 4353.3, "ωB97M-V": 4356.7, "Hartree–Fock": 4368.8, "MP2": 4360.6, "CCSD(T)": 4362.3, "ZBL": 4268.2, "Kr–C": 4210.1, "Molière": 4547.0}, {"distance_Å": 0.4, "r²SCAN": 3057.5, "LDA": 3043.5, "PBE0": 3056.0, "ωB97M-V": 3058.8, "Hartree–Fock": 3070.4, "MP2": 3061.3, "CCSD(T)": 3063.2, "ZBL": 2987.0, "Kr–C": 2949.6, "Molière": 3319.3}, {"distance_Å": 0.45, "r²SCAN": 2219.1, "LDA": 2206.7, "PBE0": 2217.9, "ωB97M-V": 2220.6, "Hartree–Fock": 2229.8, "MP2": 2223.5, "CCSD(T)": 2224.5, "ZBL": 2147.4, "Kr–C": 2118.5, "Molière": 2479.5}, {"distance_Å": 0.5, "r²SCAN": 1655.2, "LDA": 1644.7, "PBE0": 1654.1, "ωB97M-V": 1656.8, "Hartree–Fock": 1664.2, "MP2": 1659.3, "CCSD(T)": 1660.1, "ZBL": 1578.2, "Kr–C": 1553.3, "Molière": 1884.0}, {"distance_Å": 0.6, "r²SCAN": 974.1, "LDA": 965.9, "PBE0": 973.3, "ωB97M-V": 975.1, "Hartree–Fock": 982.0, "MP2": 976.8, "CCSD(T)": 977.5, "ZBL": 897.8, "Kr–C": 877.8, "Molière": 1127.4}, {"distance_Å": 0.7, "r²SCAN": 571.3, "LDA": 565.2, "PBE0": 570.5, "ωB97M-V": 572.1, "Hartree–Fock": 576.4, "MP2": 572.4, "CCSD(T)": 573.0, "ZBL": 538.1, "Kr–C": 522.5, "Molière": 697.2}, {"distance_Å": 0.8, "r²SCAN": 346.5, "LDA": 342.0, "PBE0": 346.2, "ωB97M-V": 347.4, "Hartree–Fock": 351.0, "MP2": 347.2, "CCSD(T)": 347.9, "ZBL": 335.3, "Kr–C": 323.3, "Molière": 440.9}, {"distance_Å": 0.9, "r²SCAN": 221.0, "LDA": 217.5, "PBE0": 220.9, "ωB97M-V": 221.8, "Hartree–Fock": 225.2, "MP2": 221.5, "CCSD(T)": 222.2, "ZBL": 215.3, "Kr–C": 206.0, "Molière": 283.5}, {"distance_Å": 1.0, "r²SCAN": 146.8, "LDA": 144.0, "PBE0": 146.9, "ωB97M-V": 147.7, "Hartree–Fock": 150.9, "MP2": 147.3, "CCSD(T)": 148.0, "ZBL": 141.6, "Kr–C": 134.3, "Molière": 184.6}, {"distance_Å": 1.1, "r²SCAN": 100.1, "LDA": 97.69, "PBE0": 100.3, "ωB97M-V": 100.9, "Hartree–Fock": 104.1, "MP2": 100.6, "CCSD(T)": 101.3, "ZBL": 95.18, "Kr–C": 89.02, "Molière": 121.4}, {"distance_Å": 1.2, "r²SCAN": 69.13, "LDA": 67.05, "PBE0": 69.33, "ωB97M-V": 69.89, "Hartree–Fock": 72.85, "MP2": 69.57, "CCSD(T)": 70.22, "ZBL": 65.15, "Kr–C": 59.81, "Molière": 80.52}, {"distance_Å": 1.3, "r²SCAN": 47.98, "LDA": 46.21, "PBE0": 48.23, "ωB97M-V": 48.68, "Hartree–Fock": 51.37, "MP2": 48.42, "CCSD(T)": 49.0, "ZBL": 45.35, "Kr–C": 40.6, "Molière": 53.78}, {"distance_Å": 1.4, "r²SCAN": 33.41, "LDA": 31.92, "PBE0": 33.69, "ωB97M-V": 34.03, "Hartree–Fock": 36.4, "MP2": 33.87, "CCSD(T)": 34.35, "ZBL": 32.05, "Kr–C": 27.79, "Molière": 36.13}, {"distance_Å": 1.5, "r²SCAN": 23.37, "LDA": 22.13, "PBE0": 23.66, "ωB97M-V": 23.91, "Hartree–Fock": 25.96, "MP2": 23.85, "CCSD(T)": 24.2, "ZBL": 22.97, "Kr–C": 19.15, "Molière": 24.4}, {"distance_Å": 1.6, "r²SCAN": 16.44, "LDA": 15.41, "PBE0": 16.73, "ωB97M-V": 16.91, "Hartree–Fock": 18.67, "MP2": 16.92, "CCSD(T)": 17.19, "ZBL": 16.68, "Kr–C": 13.27, "Molière": 16.55}, {"distance_Å": 1.8, "r²SCAN": 8.254, "LDA": 7.549, "PBE0": 8.547, "ωB97M-V": 8.636, "Hartree–Fock": 9.975, "MP2": 8.712, "CCSD(T)": 8.874, "ZBL": 9.101, "Kr–C": 6.458, "Molière": 7.703}, {"distance_Å": 2.0, "r²SCAN": 4.139, "LDA": 3.653, "PBE0": 4.414, "ωB97M-V": 4.456, "Hartree–Fock": 5.522, "MP2": 4.542, "CCSD(T)": 4.658, "ZBL": 5.165, "Kr–C": 3.187, "Molière": 3.63}, {"distance_Å": 2.2, "r²SCAN": 1.973, "LDA": 1.638, "PBE0": 2.221, "ωB97M-V": 2.235, "Hartree–Fock": 3.104, "MP2": 2.31, "CCSD(T)": 2.408, "ZBL": 3.025, "Kr–C": 1.59, "Molière": 1.727}, {"distance_Å": 2.4, "r²SCAN": 0.809, "LDA": 0.587, "PBE0": 1.03, "ωB97M-V": 1.027, "Hartree–Fock": 1.739, "MP2": 1.091, "CCSD(T)": 1.176, "ZBL": 1.817, "Kr–C": 0.8, "Molière": 0.829}, {"distance_Å": 2.6, "r²SCAN": 0.198, "LDA": 0.02, "PBE0": 0.4, "ωB97M-V": 0.388, "Hartree–Fock": 0.967, "MP2": 0.449, "CCSD(T)": 0.517, "ZBL": 1.112, "Kr–C": 0.405, "Molière": 0.401}, {"distance_Å": 2.8, "r²SCAN": -0.184, "LDA": -0.424, "PBE0": -0.08, "ωB97M-V": -0.024, "Hartree–Fock": 0.537, "MP2": -0.016, "CCSD(T)": 0.033, "ZBL": 0.691, "Kr–C": 0.207, "Molière": 0.195}, {"distance_Å": 3.0, "r²SCAN": -0.482, "LDA": -0.655, "PBE0": -0.377, "ωB97M-V": -0.319, "Hartree–Fock": 0.148, "MP2": -0.288, "CCSD(T)": -0.264, "ZBL": 0.435, "Kr–C": 0.106, "Molière": 0.095}], "closest_approach": {"about": "The turning point of a head-on collision with that energy in the centre-of-mass frame, by interpolating each method's energies.", "values": [{"energy_eV": 1, "distance_Å": {"r²SCAN": 2.357, "LDA": 2.306, "PBE0": 2.407, "ωB97M-V": 2.407, "Hartree–Fock": 2.588, "MP2": 2.422, "CCSD(T)": 2.444, "ZBL": 2.644, "Kr–C": 2.335, "Molière": 2.349}, "formulas'_errors_in_%_of_r²SCAN's_distance": {"ZBL": 12.2, "Kr–C": -0.9, "Molière": -0.3}, "of_the_methods_but_Hartree–Fock": {"spread_in_%_of_r²SCAN's_distance": 5.9, "against_ZBL": "all stop the atoms closer together"}}, {"energy_eV": 3, "distance_Å": {"r²SCAN": 2.09, "LDA": 2.052, "PBE0": 2.114, "ωB97M-V": 2.116, "Hartree–Fock": 2.212, "MP2": 2.124, "CCSD(T)": 2.134, "ZBL": 2.203, "Kr–C": 2.017, "Molière": 2.051}, "formulas'_errors_in_%_of_r²SCAN's_distance": {"ZBL": 5.4, "Kr–C": -3.5, "Molière": -1.8}, "of_the_methods_but_Hartree–Fock": {"spread_in_%_of_r²SCAN's_distance": 4.0, "against_ZBL": "all stop the atoms closer together"}}, {"energy_eV": 10, "distance_Å": {"r²SCAN": 1.744, "LDA": 1.721, "PBE0": 1.753, "ωB97M-V": 1.756, "Hartree–Fock": 1.799, "MP2": 1.758, "CCSD(T)": 1.763, "ZBL": 1.768, "Kr–C": 1.678, "Molière": 1.731}, "formulas'_errors_in_%_of_r²SCAN's_distance": {"ZBL": 1.4, "Kr–C": -3.8, "Molière": -0.7}, "of_the_methods_but_Hartree–Fock": {"spread_in_%_of_r²SCAN's_distance": 2.4, "against_ZBL": "all stop the atoms closer together"}}, {"energy_eV": 30, "distance_Å": {"r²SCAN": 1.43, "LDA": 1.417, "PBE0": 1.433, "ωB97M-V": 1.436, "Hartree–Fock": 1.457, "MP2": 1.434, "CCSD(T)": 1.438, "ZBL": 1.42, "Kr–C": 1.38, "Molière": 1.447}, "formulas'_errors_in_%_of_r²SCAN's_distance": {"ZBL": -0.7, "Kr–C": -3.5, "Molière": 1.2}, "of_the_methods_but_Hartree–Fock": {"spread_in_%_of_r²SCAN's_distance": 1.5, "against_ZBL": "they disagree on the sign"}}, {"energy_eV": 100, "distance_Å": {"r²SCAN": 1.1, "LDA": 1.094, "PBE0": 1.101, "ωB97M-V": 1.102, "Hartree–Fock": 1.111, "MP2": 1.102, "CCSD(T)": 1.103, "ZBL": 1.087, "Kr–C": 1.071, "Molière": 1.147}, "formulas'_errors_in_%_of_r²SCAN's_distance": {"ZBL": -1.2, "Kr–C": -2.6, "Molière": 4.2}, "of_the_methods_but_Hartree–Fock": {"spread_in_%_of_r²SCAN's_distance": 0.9, "against_ZBL": "all stop the atoms farther apart"}}, {"energy_eV": 300, "distance_Å": {"r²SCAN": 0.831, "LDA": 0.828, "PBE0": 0.831, "ωB97M-V": 0.832, "Hartree–Fock": 0.834, "MP2": 0.831, "CCSD(T)": 0.832, "ZBL": 0.825, "Kr–C": 0.816, "Molière": 0.887}, "formulas'_errors_in_%_of_r²SCAN's_distance": {"ZBL": -0.8, "Kr–C": -1.8, "Molière": 6.7}, "of_the_methods_but_Hartree–Fock": {"spread_in_%_of_r²SCAN's_distance": 0.5, "against_ZBL": "all stop the atoms farther apart"}}, {"energy_eV": 1000, "distance_Å": {"r²SCAN": 0.595, "LDA": 0.593, "PBE0": 0.595, "ωB97M-V": 0.595, "Hartree–Fock": 0.597, "MP2": 0.596, "CCSD(T)": 0.596, "ZBL": 0.58, "Kr–C": 0.576, "Molière": 0.624}, "formulas'_errors_in_%_of_r²SCAN's_distance": {"ZBL": -2.5, "Kr–C": -3.2, "Molière": 4.9}, "of_the_methods_but_Hartree–Fock": {"spread_in_%_of_r²SCAN's_distance": 0.4, "against_ZBL": "all stop the atoms farther apart"}}, {"energy_eV": 3000, "distance_Å": {"r²SCAN": 0.4028, "LDA": 0.4021, "PBE0": 0.4028, "ωB97M-V": 0.4029, "Hartree–Fock": 0.4035, "MP2": 0.403, "CCSD(T)": 0.4031, "ZBL": 0.3994, "Kr–C": 0.3975, "Molière": 0.417}, "formulas'_errors_in_%_of_r²SCAN's_distance": {"ZBL": -0.9, "Kr–C": -1.3, "Molière": 3.5}, "of_the_methods_but_Hartree–Fock": {"spread_in_%_of_r²SCAN's_distance": 0.2, "against_ZBL": "all stop the atoms farther apart"}}]}, "momentum_transfer_cross_section": {"about": "The classical scattering integral of 1 − cos θ over the impact area, at that energy in the centre-of-mass frame, by our own quadrature. A calculated curve counts only where it's positive, so the pair's attraction is left out. The nuclear stopping is the energy that the moving atom loses to one at rest, integrated over the impact area, and so is that area times half its loss in a head-on collision. It's for the elements' mean masses, and leaves out electronic stopping.", "values": [{"energy_eV": 100, "area_Å²": {"r²SCAN": 4.51, "LDA": 4.45, "PBE0": 4.51, "ωB97M-V": 4.53, "Hartree–Fock": 4.61, "MP2": 4.52, "CCSD(T)": 4.54, "ZBL": 4.37, "Kr–C": 4.22, "Molière": 4.77}, "formulas'_errors_in_%_of_r²SCAN's_area": {"ZBL": -3.0, "Kr–C": -6.3, "Molière": 5.9}, "nuclear_stopping": {"K on In": {"energy_in_the_laboratory_eV": 134, "eV_Å²": {"r²SCAN": 229.0, "ZBL": 222.0}}, "In on K": {"energy_in_the_laboratory_eV": 394, "eV_Å²": {"r²SCAN": 672.0, "ZBL": 652.0}}}}, {"energy_eV": 300, "area_Å²": {"r²SCAN": 2.64, "LDA": 2.61, "PBE0": 2.64, "ωB97M-V": 2.64, "Hartree–Fock": 2.66, "MP2": 2.64, "CCSD(T)": 2.64, "ZBL": 2.59, "Kr–C": 2.53, "Molière": 2.96}, "formulas'_errors_in_%_of_r²SCAN's_area": {"ZBL": -2.0, "Kr–C": -4.0, "Molière": 12.3}, "nuclear_stopping": {"K on In": {"energy_in_the_laboratory_eV": 402, "eV_Å²": {"r²SCAN": 402.0, "ZBL": 394.0}}, "In on K": {"energy_in_the_laboratory_eV": 1181, "eV_Å²": {"r²SCAN": 1180.0, "ZBL": 1160.0}}}}, {"energy_eV": 1000, "area_Å²": {"r²SCAN": 1.38, "LDA": 1.38, "PBE0": 1.38, "ωB97M-V": 1.39, "Hartree–Fock": 1.39, "MP2": 1.39, "CCSD(T)": 1.39, "ZBL": 1.33, "Kr–C": 1.31, "Molière": 1.56}, "formulas'_errors_in_%_of_r²SCAN's_area": {"ZBL": -3.6, "Kr–C": -5.1, "Molière": 12.6}, "nuclear_stopping": {"K on In": {"energy_in_the_laboratory_eV": 1341, "eV_Å²": {"r²SCAN": 704.0, "ZBL": 678.0}}, "In on K": {"energy_in_the_laboratory_eV": 3937, "eV_Å²": {"r²SCAN": 2070.0, "ZBL": 1990.0}}}}, {"energy_eV": 3000, "area_Å²": {"r²SCAN": 0.684, "LDA": 0.681, "PBE0": 0.684, "ωB97M-V": 0.684, "Hartree–Fock": 0.686, "MP2": 0.685, "CCSD(T)": 0.685, "ZBL": 0.663, "Kr–C": 0.656, "Molière": 0.75}, "formulas'_errors_in_%_of_r²SCAN's_area": {"ZBL": -3.1, "Kr–C": -4.1, "Molière": 9.7}, "nuclear_stopping": {"K on In": {"energy_in_the_laboratory_eV": 4022, "eV_Å²": {"r²SCAN": 1040.0, "ZBL": 1010.0}}, "In on K": {"energy_in_the_laboratory_eV": 11810, "eV_Å²": {"r²SCAN": 3060.0, "ZBL": 2970.0}}}}]}, "electronic_states": {"about": "In r²SCAN. The screening is the energy as a share of the bare nuclei's repulsion. The spin is the excess of electrons with one spin over those with the other, or 2S. Where S² is well over S(S + 1), the determinant mixes several spin states, and its spin needn't be the true ground state's. Other methods' spins are given where their lowest configuration's differs. A dipole is positive if the second atom's end is. The next configuration's energy is over the lowest's, and is given only where one that was run lies within 1 eV. It has to differ in its numbers of σ, π, δ or φ electrons, or of doubly filled orbitals.", "values": [{"distance_Å": 0.25, "screening": 0.181, "electrons": "28 σ, 28 π, 12 δ", "spin": 0, "S²": 0.0, "highest_filled_level_eV": -3.64, "dipole_D": 2.0, "starts_tried": 7}, {"distance_Å": 0.3, "screening": 0.144, "electrons": "28 σ, 28 π, 12 δ", "spin": 0, "S²": 0.0, "highest_filled_level_eV": -3.32, "dipole_D": -0.8, "spin_in_other_methods": {"Hartree–Fock": 2}, "starts_tried": 8}, {"distance_Å": 0.35, "screening": 0.114, "electrons": "28 σ, 28 π, 12 δ", "spin": 0, "S²": 0.0, "highest_filled_level_eV": -5.85, "dipole_D": -3.66, "starts_tried": 7}, {"distance_Å": 0.4, "screening": 0.0912, "electrons": "28 σ, 28 π, 12 δ", "spin": 0, "S²": 0.0, "highest_filled_level_eV": -2.53, "dipole_D": -4.52, "starts_tried": 14}, {"distance_Å": 0.45, "screening": 0.0745, "electrons": "28 σ, 29 π, 11 δ", "spin": 2, "S²": 2.01, "highest_filled_level_eV": -2.27, "dipole_D": -3.45, "spin_in_other_methods": {"LDA": 0, "Hartree–Fock": 4}, "next_configuration_eV": 0.14, "starts_tried": 24}, {"distance_Å": 0.5, "screening": 0.0617, "electrons": "28 σ, 30 π, 10 δ", "spin": 4, "S²": 6.01, "highest_filled_level_eV": -3.25, "dipole_D": -3.67, "spin_in_other_methods": {"LDA": 2}, "next_configuration_eV": 0.27, "starts_tried": 21}, {"distance_Å": 0.6, "screening": 0.0436, "electrons": "30 σ, 29 π, 9 δ", "spin": 2, "S²": 2.05, "highest_filled_level_eV": -3.13, "dipole_D": -3.31, "starts_tried": 23}, {"distance_Å": 0.7, "screening": 0.0298, "electrons": "30 σ, 30 π, 8 δ", "spin": 2, "S²": 2.01, "highest_filled_level_eV": -3.58, "dipole_D": -2.66, "starts_tried": 15}, {"distance_Å": 0.8, "screening": 0.0207, "electrons": "30 σ, 30 π, 8 δ", "spin": 2, "S²": 2.01, "highest_filled_level_eV": -3.64, "dipole_D": -2.56, "starts_tried": 14}, {"distance_Å": 0.9, "screening": 0.0148, "electrons": "30 σ, 30 π, 8 δ", "spin": 2, "S²": 2.02, "highest_filled_level_eV": -3.74, "dipole_D": -3.21, "starts_tried": 14}, {"distance_Å": 1.0, "screening": 0.011, "electrons": "30 σ, 30 π, 8 δ", "spin": 2, "S²": 2.02, "highest_filled_level_eV": -3.77, "dipole_D": -4.17, "starts_tried": 14}, {"distance_Å": 1.1, "screening": 0.00822, "electrons": "30 σ, 30 π, 8 δ", "spin": 2, "S²": 2.01, "highest_filled_level_eV": -3.73, "dipole_D": -5.14, "starts_tried": 15}, {"distance_Å": 1.2, "screening": 0.00619, "electrons": "30 σ, 30 π, 8 δ", "spin": 2, "S²": 2.01, "highest_filled_level_eV": -3.63, "dipole_D": -5.94, "starts_tried": 15}, {"distance_Å": 1.3, "screening": 0.00465, "electrons": "30 σ, 30 π, 8 δ", "spin": 2, "S²": 2.01, "highest_filled_level_eV": -3.51, "dipole_D": -6.51, "starts_tried": 15}, {"distance_Å": 1.4, "screening": 0.00349, "electrons": "30 σ, 30 π, 8 δ", "spin": 2, "S²": 2.01, "highest_filled_level_eV": -3.39, "dipole_D": -6.86, "starts_tried": 15}, {"distance_Å": 1.5, "screening": 0.00262, "electrons": "30 σ, 30 π, 8 δ", "spin": 2, "S²": 2.01, "highest_filled_level_eV": -3.29, "dipole_D": -7.05, "starts_tried": 16}, {"distance_Å": 1.6, "screening": 0.00196, "electrons": "30 σ, 30 π, 8 δ", "spin": 2, "S²": 2.01, "highest_filled_level_eV": -3.19, "dipole_D": -7.12, "starts_tried": 15}, {"distance_Å": 1.8, "screening": 0.00111, "electrons": "30 σ, 30 π, 8 δ", "spin": 2, "S²": 2.01, "highest_filled_level_eV": -3.04, "dipole_D": -7.11, "next_configuration_eV": 0.99, "starts_tried": 15}, {"distance_Å": 2.0, "screening": 0.000617, "electrons": "30 σ, 30 π, 8 δ", "spin": 2, "S²": 2.01, "highest_filled_level_eV": -2.92, "dipole_D": -7.05, "next_configuration_eV": 0.95, "starts_tried": 15}, {"distance_Å": 2.2, "screening": 0.000324, "electrons": "30 σ, 30 π, 8 δ", "spin": 2, "S²": 2.01, "highest_filled_level_eV": -2.81, "dipole_D": -7.08, "next_configuration_eV": 0.71, "starts_tried": 13}, {"distance_Å": 2.4, "screening": 0.000145, "electrons": "30 σ, 30 π, 8 δ", "spin": 2, "S²": 2.01, "highest_filled_level_eV": -2.71, "dipole_D": -7.26, "next_configuration_eV": 0.42, "starts_tried": 13}, {"distance_Å": 2.6, "screening": 3.84e-05, "electrons": "30 σ, 30 π, 8 δ", "spin": 2, "S²": 2.01, "highest_filled_level_eV": -2.62, "dipole_D": -7.61, "next_configuration_eV": 0.15, "starts_tried": 15}, {"distance_Å": 2.8, "screening": -3.84e-05, "electrons": "31 σ, 29 π, 8 δ", "spin": 2, "S²": 2.01, "highest_filled_level_eV": -2.85, "dipole_D": -5.24, "next_configuration_eV": 0.09, "starts_tried": 15}, {"distance_Å": 3.0, "screening": -0.000108, "electrons": "31 σ, 29 π, 8 δ", "spin": 2, "S²": 2.01, "highest_filled_level_eV": -2.7, "dipole_D": -5.9, "next_configuration_eV": 0.29, "starts_tried": 13}]}, "convergence_with_the_basis": [{"distance_Å": 0.4, "r²SCAN_eV": {"double_zeta": 3087.3, "triple_zeta": 3057.5, "quadruple_zeta": 3052.5}, "triple_over_quadruple_in_%": 0.2}, {"distance_Å": 0.8, "r²SCAN_eV": {"double_zeta": 353.7, "triple_zeta": 346.5, "quadruple_zeta": 345.8}, "triple_over_quadruple_in_%": 0.2}, {"distance_Å": 1.4, "r²SCAN_eV": {"double_zeta": 34.16, "triple_zeta": 33.41, "quadruple_zeta": 33.28}, "triple_over_quadruple_in_%": 0.4}, {"distance_Å": 2.0, "r²SCAN_eV": {"double_zeta": 4.226, "triple_zeta": 4.139, "quadruple_zeta": 4.108}, "triple_over_quadruple_in_%": 0.8}], "against_VASP": {"about": "How close VASP's PAW files can come. These are other runs than those above: r²SCAN without spin and with Fermi smearing of 0.3 eV, for the pair and its atoms, so that both codes treat spin and occupations alike. The values are free energies. VASP had its PBE-made files, a cubic box of 11 Å and the stated cutoff. Its error is against PySCF with all electrons, and includes those of its frozen cores, its overlapping spheres, its cutoff and its box, and that of PySCF's basis. The box's reached 3.5% in tests with Cs, at 3 eV. VASP's error is given as a percentage only where the all-electron repulsion is over 3 eV. A null is a run that didn't converge or finish, as VASP's may not where its spheres overlap far.", "values": [{"distance_Å": 0.9, "all_electrons_eV": 221.6, "VASP_eV": {"K_pv and In at 400 eV": 36.59, "K_sv and In_d at 400 eV": 165.1, "K_sv_GW and In_sv_GW at 900 eV": 287.0}, "error_in_%": {"K_pv and In at 400 eV": -83.5, "K_sv and In_d at 400 eV": -25.5, "K_sv_GW and In_sv_GW at 900 eV": 29.5}}, {"distance_Å": 1.0, "all_electrons_eV": 147.5, "VASP_eV": {"K_pv and In at 400 eV": 23.23, "K_sv and In_d at 400 eV": 105.4, "K_sv_GW and In_sv_GW at 900 eV": 186.0}, "error_in_%": {"K_pv and In at 400 eV": -84.3, "K_sv and In_d at 400 eV": -28.6, "K_sv_GW and In_sv_GW at 900 eV": 26.1}}, {"distance_Å": 1.1, "all_electrons_eV": 100.8, "VASP_eV": {"K_pv and In at 400 eV": 15.35, "K_sv and In_d at 400 eV": 73.93, "K_sv_GW and In_sv_GW at 900 eV": 119.6}, "error_in_%": {"K_pv and In at 400 eV": -84.8, "K_sv and In_d at 400 eV": -26.6, "K_sv_GW and In_sv_GW at 900 eV": 18.7}}, {"distance_Å": 1.2, "all_electrons_eV": 69.74, "VASP_eV": {"K_pv and In at 400 eV": 11.03, "K_sv and In_d at 400 eV": 55.71, "K_sv_GW and In_sv_GW at 900 eV": 77.1}, "error_in_%": {"K_pv and In at 400 eV": -84.2, "K_sv and In_d at 400 eV": -20.1, "K_sv_GW and In_sv_GW at 900 eV": 10.5}}, {"distance_Å": 1.3, "all_electrons_eV": 48.55, "VASP_eV": {"K_pv and In at 400 eV": 8.872, "K_sv and In_d at 400 eV": 42.13, "K_sv_GW and In_sv_GW at 900 eV": 50.79}, "error_in_%": {"K_pv and In at 400 eV": -81.7, "K_sv and In_d at 400 eV": -13.2, "K_sv_GW and In_sv_GW at 900 eV": 4.6}}, {"distance_Å": 1.4, "all_electrons_eV": 33.94, "VASP_eV": {"K_pv and In at 400 eV": 7.894, "K_sv and In_d at 400 eV": 31.4, "K_sv_GW and In_sv_GW at 900 eV": 34.43}, "error_in_%": {"K_pv and In at 400 eV": -76.7, "K_sv and In_d at 400 eV": -7.5, "K_sv_GW and In_sv_GW at 900 eV": 1.4}}, {"distance_Å": 1.5, "all_electrons_eV": 23.87, "VASP_eV": {"K_pv and In at 400 eV": 7.412, "K_sv and In_d at 400 eV": 23.13, "K_sv_GW and In_sv_GW at 900 eV": 23.89}, "error_in_%": {"K_pv and In at 400 eV": -68.9, "K_sv and In_d at 400 eV": -3.1, "K_sv_GW and In_sv_GW at 900 eV": 0.1}}, {"distance_Å": 1.6, "all_electrons_eV": 16.92, "VASP_eV": {"K_pv and In at 400 eV": 7.002, "K_sv and In_d at 400 eV": 16.93, "K_sv_GW and In_sv_GW at 900 eV": 16.86}, "error_in_%": {"K_pv and In at 400 eV": -58.6, "K_sv and In_d at 400 eV": 0.1, "K_sv_GW and In_sv_GW at 900 eV": -0.3}}, {"distance_Å": 1.8, "all_electrons_eV": 8.704, "VASP_eV": {"K_pv and In at 400 eV": 5.732, "K_sv and In_d at 400 eV": 9.014, "K_sv_GW and In_sv_GW at 900 eV": 8.693}, "error_in_%": {"K_pv and In at 400 eV": -34.1, "K_sv and In_d at 400 eV": 3.6, "K_sv_GW and In_sv_GW at 900 eV": -0.1}}, {"distance_Å": 2.0, "all_electrons_eV": 4.566, "VASP_eV": {"K_pv and In at 400 eV": 3.988, "K_sv and In_d at 400 eV": 4.78, "K_sv_GW and In_sv_GW at 900 eV": 4.591}, "error_in_%": {"K_pv and In at 400 eV": -12.7, "K_sv and In_d at 400 eV": 4.7, "K_sv_GW and In_sv_GW at 900 eV": 0.5}}, {"distance_Å": 2.2, "all_electrons_eV": 2.359, "VASP_eV": {"K_pv and In at 400 eV": 2.376, "K_sv and In_d at 400 eV": 2.489, "K_sv_GW and In_sv_GW at 900 eV": 2.404}}]}, "run_times": ["a free atom's levels in PySCF, in r²SCAN and then Hartree–Fock, to choose its frozen core, 2 runs (1 atoms): 3 s each on 16 vCPUs (AMD EPYC).", "all-electron runs of a free atom in PySCF: a search of its configurations in r²SCAN, and then LDA, PBE0, ωB97M-V, Hartree–Fock, MP2 and CCSD(T), 2 runs (1 atoms): 12 to 30 s each on 16 vCPUs (AMD EPYC, Intel Xeon).", "all-electron runs of the pair at each distance in PySCF: a search of its configurations in r²SCAN, and then LDA, PBE0, ωB97M-V, Hartree–Fock, MP2 and CCSD(T) (2 atoms): 2,365 s on 32 vCPUs (Intel Xeon).", "a search of the pair's configurations, in all-electron Hartree–Fock in PySCF (2 atoms): 1,418 s on 16 vCPUs (AMD EPYC).", "all-electron r²SCAN single points without spin in PySCF, of the pair and its atoms (2 atoms): 78 s on 16 vCPUs (AMD EPYC)."]}